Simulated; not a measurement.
{"formula": "La4IrS3", "space_group": "I4/mmm", "property": "relaxed structure and formation energy", "method": {"name": "r²SCAN+rVV10", "program": "dft"}, "notes": ["A learned potential took the relaxation's first steps, and DFT finished it. No distortion of lower symmetry was looked for, except any that an order of spins or orbitals brings, so the crystal may be unstable against one.", "The values with spin–orbit coupling rest on a further run, with no atom moved. All the others leave it out.", "The hull is built from a list of measured and predicted phases of these elements, in the same method. Most of those were relaxed by a learned potential and then loosely by DFT, which in a few left the potential's cell as it was.", "In our tests the cohesive energies of 22 transition metals missed by 0.4 eV per atom on average, and a compound carries its elements' errors in proportion.", "The states at the Fermi level are averaged over about 0.1 eV.", "A label such as La1 counts that element's sites, in the structure's order.", "The formation energy is relative to double hcp La, fcc Ir and orthorhombic S₈.", "Our list of phases has no other structure of this formula, so none was compared."], "structure": {"cell": {"a": 5.967, "c": 11.682}, "sites": [["La", "4c", 0, 0.5, 0], ["La", "4e", 0, 0, 0.2385], ["Ir", "2a", 0, 0, 0], ["S", "2b", 0, 0, 0.5], ["S", "4d", 0, 0.5, 0.25]], "relaxed_in": "r²SCAN+rVV10", "before_relaxation": {"source": "a guess, made by putting other elements into another crystal's structure, and relaxing or resizing it with learned potentials", "space_group": "I4/mmm", "cell": {"a": 5.946, "c": 11.785}, "sites": [["La", "4c", 0, 0.5, 0], ["La", "4e", 0, 0, 0.2354], ["Ir", "2a", 0, 0, 0], ["S", "2b", 0, 0, 0.5], ["S", "4d", 0, 0.5, 0.25]]}}, "values": {"formation_energy_eV_per_atom": -1.994, "energy_above_hull_meV_per_atom": 42, "cohesive_energy_eV_per_atom": 6.21, "band_gap_eV": 0.0, "states_at_fermi_level_per_eV_per_atom": 1.04, "unenhanced_sommerfeld_coefficient_mJ_per_K2_per_mol_of_atoms": 2.46, "density_g_per_cm3": 6.74, "volume_Å3_per_atom": 26.0, "magnetic_order": "none", "formation_energy_with_spin_orbit_eV_per_atom": -1.993, "band_gap_with_spin_orbit_eV": 0.0, "states_at_fermi_level_with_spin_orbit_per_eV_per_atom": 0.96, "dimensions_of_bonding": 3, "is_polar": false, "nearest_neighbours_Å": {"La–Ir": 2.79, "La–S": 2.92}, "neighbours": {"La1": "4 S (2 at 2.92 and 2 at 2.98 Å) and 2 Ir at 2.98 Å", "La2": "1 Ir at 2.79 Å and 5 S (4 at 2.99 and 1 at 3.06 Å)", "Ir": "6 La (2 at 2.79 and 4 at 2.98 Å) [octahedron]", "S1": "6 La (4 at 2.98 and 2 at 3.06 Å)", "S2": "6 La (2 at 2.92 and 4 at 2.99 Å)"}, "lowest_mixture_of_other_formulas": [{"formula": "LaS", "space_group": "Fm-3m", "share_of_atoms": 0.75, "formation_energy_eV_per_atom": -2.466, "structure_is_from": "the Materials Project"}, {"formula": "LaIr", "space_group": "P6_3/mmc", "share_of_atoms": 0.25, "formation_energy_eV_per_atom": -0.748, "structure_is_from": "Alexandria"}], "energy_above_that_mixture_meV_per_atom": 42}, "notes_on_the_results": {"notes": ["Through its 4 S, La1 shares edges with 4 La, and corners with 12 La (La–S–La 87 to 180°). Through its 5 S, La2 shares edges with 8 La, and corners with 9 La (La–S–La 87 to 180°). That count leaves out Ir.", "The relaxed crystal is itself among the listed phases, one built by analogy with a form of La₄GaS₃.", "No lower state came from starting with parallel or opposed spins. The first, coarse run had moments, which died in the relaxation."], "on_the_method": {"known_error": "On compounds with a large volume per atom in our tests, it missed measured formation enthalpies by 0.06 eV per atom and volumes by 1.7% on average. Its competing phases and elements may have used any of our builds. Put on one zero, their energies agreed within 0.13 meV per atom in nine of ten, but about one magnetic run in fifty ended in another state."}}, "run_times": {"relaxation_and_ground_state": ["The learned potential PET-MAD, first guess at the structure, which DFT may not use (8 atoms): 12 s on 4 vCPUs (AMD EPYC).", "r²SCAN+rVV10 single point, 13 runs (8 atoms): from 9 s (144 k-points, light settings) to 29 s (147 k-points, spin-polarised, light settings) on 4 vCPUs (AMD EPYC), summing to 3.7 min.", "r²SCAN+rVV10 single point, 7 runs (16 atoms, 72 k-points, spin-polarised, light settings): 9 to 18 s each on 16 vCPUs (AMD EPYC), summing to 92 s.", "r²SCAN+rVV10 relaxation, 2 runs (8 atoms, 200 k-points, spin-polarised, 5 steps): 14 to 15 s each on 16 vCPUs (AMD EPYC).", "r²SCAN+rVV10 single point with band energies (8 atoms, 245 k-points, bands at 112 k-points): 7 s on 16 vCPUs (AMD EPYC).", "r²SCAN+rVV10 single point with density of states (8 atoms, 5×5×5 k-mesh, 10×10×10 k-mesh for the density of states): 8 s on 16 vCPUs (AMD EPYC).", "r²SCAN+rVV10+SOC single point with density of states (8 atoms, 5×5×5 k-mesh, 10×10×10 k-mesh for the density of states): 18 s on 16 vCPUs (AMD EPYC).", "Together these used 57 vCPU-minutes."]}}